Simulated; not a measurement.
{"formula": "In2MoO4(TeO3)2", "space_group": "P2_1/c", "property": "point defect", "of": {"defect": "interstitial O"}, "method": {"name": "r²SCAN+rVV10 supercell at one k-point, searched from several starting structures in PBEsol, corrected for its size, and set against HSE06's band edges", "program": "VASP 6.6.1, with our DFT code for the band edges and the permittivity, and pydefect 0.10.1 for the correction", "known_error": "This sort of defect wasn't checked systematically, but donors' levels deeper than 0.1 eV were 0.4 eV from measured ones on average, and anion vacancies' 0.6 eV; formation energies were 0.5 eV off for Schottky and Frenkel pairs, nearly all in halides, and a like calculation of neutral oxygen vacancies was 0.8 eV off."}, "notes": ["Charges from +2 to −2 were calculated, in a supercell of 120 atoms whose images lie 10.7 Å apart. There, at one mean-value k-point, away from Γ, VASP relaxed 16 defect structures with PBEsol, and then, with r²SCAN+rVV10, the best at each charge that the defect held. A relaxation stops, often at its first step in the second functional, once it is predicted to gain under 4 meV more in the first or 8 meV in the second, and that gain is counted. One that runs out of steps may have up to 50 meV left. The size correction (after Kumagai and Oba) uses a static permittivity of 11.9 to 19.5 by axis.", "Each charge's spin was chosen in PBEsol, at a k-point that splits degenerate levels, so a higher one may be the true one. Only its likeliest places were calculated, so a lower one may have been missed. Only the nearest neighbours are listed, so longer bonds may be left out. In such a compound of Mo, HSE06's gap may be too wide as well as too narrow, and the levels' depths err with it. The edges' error also passes into the formation energies of charged states, and of those with a shallow or localised carrier.", "The remaining notes are on the crystal's structure and ground state.", "In a wide-gap oxide of Ti, V, Nb, Ta, Mo or W, the gap in r²SCAN+rVV10 is typically 0 to 15% below the measured edge of absorption, by our tests."], "structure": {"cell": {"a": 11.97, "b": 5.342, "c": 16.881, "beta": 131.83}, "sites": [["In", "4e", 0.0312, 0.2079, 0.1863], ["In", "4e", 0.1811, 0.7408, 0.1252], ["Mo", "4e", 0.3304, 0.7303, 0.3924], ["Te", "4e", 0.1879, 0.1945, 0.4657], ["Te", "4e", 0.3923, 0.2346, 0.7649], ["O", "4e", 0.0163, 0.1044, 0.9153], ["O", "4e", 0.0824, 0.0486, 0.3256], ["O", "4e", 0.1023, 0.5926, 0.9791], ["O", "4e", 0.189, 0.5306, 0.3732], ["O", "4e", 0.2067, 0.0759, 0.7186], ["O", "4e", 0.2549, 0.5686, 0.779], ["O", "4e", 0.2757, 0.0848, 0.134], ["O", "4e", 0.393, 0.5825, 0.9989], ["O", "4e", 0.3973, 0.5571, 0.2021], ["O", "4e", 0.48, 0.5783, 0.418]], "relaxed_in": "r²SCAN+rVV10", "starting_structure": "a measured one from the Crystallography Open Database"}, "values": {"host_band_gap_eV": 3.92, "stable_charges": [2, 0, -2], "transition_levels": [{"charges": "+2/0", "above_valence_band_eV": 1.26, "below_conduction_band_eV": 2.66}, {"charges": "0/-2", "above_valence_band_eV": 2.17, "below_conduction_band_eV": 1.74}], "formation_energy_with_fermi_level_at_valence_band_top_eV": {"+2": 0.41, "+1": 2.08, "0": 2.94, "-1": 5.36, "-2": 7.29}, "formation_energy_with_fermi_level_in_mid_gap_eV": 2.94, "growth_for_these_energies": {"favours_the_defect": "most", "chemical_potentials_from_elements_at_0_K_eV": {"O": -1.39}, "in_equilibrium_with": ["solid In₂TeO₆ from the Materials Project", "solid MoO₃ from the Materials Project", "solid MoTe₂O₇ from the Materials Project"]}, "opposite_growth": {"chemical_potentials_from_elements_at_0_K_eV": {"O": -1.82}, "in_equilibrium_with": ["elemental Te", "solid Mo₄O₁₁ from OQMD", "solid In₂O₃ from the Materials Project"], "adds_to_formation_energy_eV": 0.42}, "capture_of_a_carrier": {"charge_before": -1, "captures": "electron", "zero_phonon_line_eV": 2.0, "relaxation_energy_eV": 1.69, "mean_phonon_energy_meV": 56, "huang_rhys_factor": 30.3, "classical_barrier_to_nonradiative_capture_eV": 0.01, "emission_peak_if_radiative_eV": null, "emission_width_at_300_K_eV": null}}, "ground_state": {"method": "r²SCAN+rVV10", "program": "our DFT code", "energy_above_hull_meV_per_atom": 0, "magnetic_order": "none"}, "notes_on_the_results": {"notes": ["Aligned by the mean electrostatic potential, HSE06's valence-band top lies 0.54 eV below r²SCAN+rVV10's, and its conduction-band bottom 0.32 eV above r²SCAN+rVV10's, whose gap is 3.06 eV with the supercell's settings. These values leave out spin–orbit coupling, which hardly changes the ground state's gap. Unless it is said below, a deep level stays put while those edges move, so its depth changes by that edge's shift.", "The level (+2/0) takes more than one electron at once (negative U), and there the charge +1 lies 0.41 eV higher. The level (0/−2) takes more than one electron at once (negative U), and there the charge −1 lies 0.25 eV higher.", "At a charge of −2, it has 1 Mo at 1.81 Å and 1 Te at 2.16 Å, and one O atom has moved 1.3 Å away from it. At a charge of 0, it has 1 O at 1.48 Å, and one O atom has moved 0.8 Å away from it. At a charge of +2, it has 1 O at 1.50 Å, and one O atom has moved 1.0 Å away from it.", "From its element at 0 K, whatever else that would form, it costs 1.39 eV less.", "At a charge of −1 the defect can capture an electron from the conduction-band bottom, which frees 2.00 eV. The atoms then move, by 4.9 amu^½ Å in mass-weighted distance, and give 1.69 eV to phonons, so the emission peaks at 0.30 eV. Of that relaxation, 0.29 eV is the correction for the cell's size, mostly for the ions' polarisation beyond it. The motion and its forces are only those within the cell. By the forces that set off that motion, the phonons' mean energy is 56 meV, and so the Huang–Rhys factor is 30. That makes the band 0.72 eV wide at half its height in the cold, and 0.81 eV at 300 K. The two states' parabolas cross 0.01 eV up, which is the classical barrier to capture without light. Any error in HSE06's gap passes into these energies. This capture is at the level (−1/−2), 1.92 eV above the valence-band top and 2.00 eV below the conduction-band bottom. That isn't among the levels above, since the state at a charge of −1 misses being stable by 0.25 eV where it comes nearest. In that state, with one unpaired electron and 88% of the atoms' spin on two O, it has 1 Mo at 1.91 Å, 1 O at 2.02 Å and 1 Te at 2.28 Å, and one O atom has moved 1.0 Å away from it. Stiff modes rule the phonons' mean energy, so the Huang–Rhys factor is a lower bound. By these energies so much of what the capture frees goes to phonons that it would hardly give light, so its peak and width are only for information. The electron is taken from its band's edge, though by this method it first traps itself in this crystal, by 0.64 eV, which would lower the zero-phonon line by as much. In our tests in GaN, this method's emission peaks were 0.15 to 0.9 eV too low.", "O₂ is taken as no richer than at 1000 K and 1 bar, and all else is at 0 K. With the Fermi level less than 0.27 eV below the conduction-band bottom its energy is below zero, so it would form until it had pushed the Fermi level back."]}, "run_times": {"this_property": ["Our DFT code, r²SCAN single point, 2 runs (60 atoms): 42 s (60 k-points) and 2.1 min (12 k-points) on 16 vCPUs (Intel Xeon).", "Our DFT code, r²SCAN single point with band energies, 4 runs (60 atoms): from 67 s (12 k-points, bands at 37 k-points) to 91 s (12 k-points, bands at 20 k-points) on 16 vCPUs (Intel Xeon), summing to 5.1 min.", "Our DFT code, HSE06 single point with band energies (60 atoms, 8 k-points, bands at 1 k-point): 3.9 min on 32 vCPUs (Intel Xeon).", "Our DFT code, r²SCAN DFPT Γ-point phonons, permittivity and Born charges with their ground state (60 atoms, 12 k-points, 144-point k-mesh for the field's response in a reduced basis): 2.1 h on 32 vCPUs (Intel Xeon).", "pydefect, finite-size charge corrections, 17 runs: 2 to 4 s each on 4 vCPUs (Intel Xeon), summing to 43 s.", "Its runs, timed or not, include those on the perfect crystal, and any on an element, but not those behind its hull of competing phases."]}}